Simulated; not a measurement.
{"formula": "LiAlSi2O6", "space_group": "C2/c", "property": "point defect", "of": {"defect": "Ti on Al's site"}, "method": {"name": "DD-RSH-CAM supercell at one k-point, with the atoms held where r²SCAN left them after a search in PBEsol, and corrected for its size", "program": "Our DFT code for the hybrid's energies, with VASP 6.6.1 for the search and the defect's orbitals, our DFT code for the band gap and the permittivities, and pydefect 0.10.1 for the correction", "known_error": "Only four levels of V to Ni in semiconductors were checked, which were 0.5 eV from measured ones on average and up to 1.2. Those checks against measurement, and any on this hybrid's levels in the notes, took its energies from VASP, and weren't repeated with our DFT code's, which are used here."}, "notes": ["Charges from +1 to −3 were calculated, in a supercell of 80 atoms whose images lie 9.5 Å apart. There, at one mean-value k-point, away from Γ, VASP relaxed 23 defect structures with PBEsol, and then, with r²SCAN, the best at each charge that the defect held. A relaxation stops, often at its first step in the second functional, once it is predicted to gain under 4 meV more in the first or 8 meV in the second, and that gain is counted. One that runs out of steps may have up to 50 meV left. The size correction (after Kumagai and Oba) uses a static permittivity of 7.0 to 13.4 by axis.", "Where Ti has a partly filled d or f shell, its levels are less sure, since its structures and spins come from semilocal functionals, and a hybrid too can misplace such a shell.", "Each charge's spin was chosen at a k-point that splits degenerate levels, and in PBEsol unless another came close there, so a higher one may be the true one. Only the nearest neighbours are listed, so longer bonds may be left out.", "In our tests on nine oxides of Zn, Cd or main-group metals, DD-RSH-CAM's gap was always wider than the measured one, by 0.7 eV on average. So this gap may be too wide, and levels may lie nearer one edge or both than is given.", "The remaining notes are on the crystal's structure and ground state.", "The gap in r²SCAN is typically 20 to 30% too narrow, by our tests."], "caution": "Some of these results are doubtful; see the notes after them.", "values": {"host_band_gap_eV": 9.97, "stable_charges": [1, 0, -1, -3], "transition_levels": [{"charges": "+1/0", "above_valence_band_eV": 4.83, "below_conduction_band_eV": 5.14}, {"charges": "0/-1", "above_valence_band_eV": 7.71, "below_conduction_band_eV": 2.26}, {"charges": "-1/-3", "above_valence_band_eV": 9.53, "below_conduction_band_eV": 0.44}]}, "structure": {"cell": {"a": 9.495, "b": 8.388, "c": 5.221, "beta": 110.42}, "sites": [["Li", "4e", 0, 0.2284, 0.25], ["Al", "4e", 0, 0.5929, 0.25], ["Si", "8f", 0.2061, 0.0937, 0.7416], ["O", "8f", 0.1095, 0.4171, 0.1416], ["O", "8f", 0.1348, 0.2673, 0.6997], ["O", "8f", 0.1441, 0.0158, 0.4367]], "relaxed_in": "r²SCAN", "starting_structure": "a measured one from the Crystallography Open Database"}, "ground_state": {"method": "r²SCAN", "program": "our DFT code", "energy_above_hull_meV_per_atom": 7, "magnetic_order": "none"}, "notes_on_the_results": {"notes": ["VASP then ran DD-RSH-CAM on five of the defect's structures and on the perfect cell, with the atoms held. Those are the states that were stable in r²SCAN or might become so, with any other spin that lay lowest in PBEsol but that neither of the two could hold, and the hybrid hasn't tested any other charge. The valence-band top is the perfect cell's highest level, moved by r²SCAN's step from its k-point to the true top, and the gap of 10.0 eV is DD-RSH-CAM's by our DFT code. DD-RSH-CAM's share of exact exchange falls from 100% at short range to 36% at long range, which is the inverse of the crystal's electronic permittivity, and is half way between at 0.3 Å. Our DFT code then ran each of VASP's DD-RSH-CAM supercells again, with its own PAW files, starting from VASP's spins, and sought no other spin. The hybrid's energies and forces, the potentials for its size corrections and the perfect cell's levels are all our DFT code's. VASP's runs give only the shapes and heights of the defect's orbitals, which decide whether a state counts, and the atoms' shares of the spin.", "As the Fermi level rises through the gap, the defect's charge goes from +1 to 0, then −1, then −3. (+1/0) lies 4.83 eV above the valence-band top and 5.14 eV below the conduction-band bottom. (0/−1) lies 7.71 eV above the valence-band top and 2.26 eV below the conduction-band bottom. (−1/−3) lies 9.53 eV above the valence-band top and 0.44 eV below the conduction-band bottom. It takes more than one electron at once (negative U), and there the charge −2 lies 0.58 eV higher.", "Counting from the valence-band top, the study from r²SCAN's energies, in HSE06's gap of 7.5 eV, has (+1/0) at 4.14 eV; (0/−1) at 6.19 eV; (−1/−3) at 6.99 eV. That puts (+1/0) 3.41 eV, (0/−1) 1.35 eV and (−1/−3) 0.55 eV below HSE06's conduction-band bottom. That study's figures are by VASP.", "At a charge of +1, it has 6 O at 1.83 to 2.07 Å, where Al had 6 O at 1.82 to 2.00 Å. At a charge of 0, with one unpaired electron and 98% of the atoms' spin on one Ti, it has 6 O at 1.89 to 2.11 Å, where Al had 6 O at 1.82 to 2.00 Å. At a charge of −1, with two unpaired electrons and 98% of the atoms' spin on one Ti, it has 6 O at 2.04 to 2.18 Å, where Al had 6 O at 1.82 to 2.00 Å. At a charge of −3, it has 4 O at 2.02 to 2.20 Å and 1 Si at 2.46 Å, where Al had 6 O at 1.82 to 2.00 Å (of which 2 O are now 2.53 Å away), and lies 0.5 Å off the site, and one O atom has moved 1.8 Å away from the defect's site.", "At a charge of −3, DD-RSH-CAM leaves a force of 1.5 eV/Å, net of any in the perfect cell, on an atom, so that state might gain up to some tenths of an eV by relaxing."]}, "run_times": {"this_property": ["Our DFT code, r²SCAN DFPT permittivity and Born charges with their ground state (20 atoms, 48 k-points, further k-points of its own for the field's response): 3 s on one H100 GPU.", "Our DFT code, RPA@r²SCAN dielectric matrix at one q-point with its ground state (20 atoms, 3 k-points, 813 empty bands, 150 eV screening cutoff): 11 s on 16 vCPUs (AMD EPYC).", "Our DFT code, DD-RSH-CAM single point (20 atoms, 30 k-points): 30 s on 16 vCPUs (AMD EPYC).", "Our DFT code, DD-RSH-CAM's screened stand-in single point with band energies (20 atoms, 30 k-points, bands at 1 k-point): 39 s on 16 vCPUs (AMD EPYC).", "Our DFT code, r²SCAN single point (20 atoms, 48 k-points): 7 s on 4 vCPUs (AMD EPYC).", "Our DFT code, HSE06 single point with band energies (20 atoms, 30 k-points, bands at 1 k-point): 32 s on 16 vCPUs (AMD EPYC).", "Our DFT code, r²SCAN single point with band energies (20 atoms, 96 k-points, bands at 4 k-points): 13 s on 4 vCPUs (AMD EPYC).", "Our DFT code, r²SCAN DFPT Γ-point phonons, permittivity and Born charges with their ground state (20 atoms, 48 k-points, further k-points of its own for the field's response): 26 s on 16 vCPUs (AMD EPYC).", "pydefect, finite-size charge corrections, 34 runs: 2 to 6 s each on 4 vCPUs, summing to 84 s.", "Our DFT code, DD-RSH-CAM single point of a supercell, 6 runs (80 atoms, 1 k-point): from 1.7 min to 38 min (spin-polarised) on 4 vCPUs (Intel Xeon), summing to 80 min.", "Its runs, timed or not, include those on the perfect crystal, and the semilocal search for the defect's structures."]}}